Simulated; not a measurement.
{"formula": "Ba2CaCo2O6", "space_group": "R-3m", "property": "magnetic ground state among collinear orders", "method": {"name": "r²SCAN+U (U = 2.3 eV on Co)", "program": "dft", "known_error": "On oxides and halides with a U in our tests, it told rightly whether a magnet has a net moment or is an antiferromagnet in 158 of 184, missed measured ordered moments by 0.3 μB on average, and gave an order to 10 of 11 that really have none. Its competing phases and elements may have used any of our builds. Put on one zero, their energies agreed within 0.13 meV per atom in nine of ten, but about one magnetic run in fifty ended in another state."}, "notes": ["The moments are spins alone, and a site's is that within a sphere whose radius is about 0.4 of its atom's shortest bond.", "In our tests on oxides, the gap in r²SCAN with a U missed measured ones by 0.5 eV on average, and was about as often too wide as too narrow."], "caution": "Some of these results are doubtful; see the notes after them.", "structure": {"cell": {"a": 5.995, "c": 17.656}, "sites": [["Ba", "6c", 0, 0, 0.2106], ["Ca", "3a", 0, 0, 0], ["Co", "6c", 0, 0, 0.4187], ["O", "18h", 0.1639, 0.8361, 0.089]], "relaxed_in": "r²SCAN+U (U = 2.3 eV on Co)", "starting_structure": "a calculated one from the Alexandria database"}, "values": {"magnetic_order": "antiferromagnetic", "kind_of_order_is_decided_in_this_method": true, "net_moment_μB_per_formula_unit": 0.0, "site_moments_μB": {"Co": [2.69, -2.69], "O": [0.29, -0.29]}, "list_of_orders": [{"order": "the ground state's order (spins opposed in all of the Co–Co pairs at 2.87 Å and 1/3 at 4.59 Å)", "energy_meV_per_magnetic_atom": -20}, {"order": "spins opposed in all of the Co–Co pairs at 2.87 Å and 2/3 at 4.59 Å", "energy_meV_per_magnetic_atom": -19.7}, {"order": "spins opposed in none of the Co–Co pairs at 2.87 Å and 1/3 at 4.59 Å", "energy_meV_per_magnetic_atom": -13.1}, {"order": "spins opposed in none of the Co–Co pairs at 2.87 Å and 2/3 at 4.59 Å", "energy_meV_per_magnetic_atom": -12.2}, {"order": "parallel spins", "energy_meV_per_magnetic_atom": 0}]}, "ground_state": {"method": "r²SCAN+U", "program": "dft", "energy_above_hull_meV_per_atom": 82}, "notes_on_the_results": {"notes": ["By their coarse meshes of k-points, the list's energies can be several meV off.", "Spins are opposed in all of the Co–Co pairs at 2.87 Å. The spins form alternating (102) layers, 1.5 Å apart.", "This is the lowest state found from nine collinear starts. The list's distances and energies, per Co, are from rougher runs with fewer k-points, on the structure relaxed from parallel spins. With the full k-points, and relaxed only where that promised a gain, this state lies 20 meV per Co below parallel spins. Relaxing this order promised next to no gain, so its structure is the one to which the parallel start relaxed. The list leaves out further states, from −11.5 up.", "The electrons with a U may settle in several states, and this is the lowest that a search found in this cell."]}}